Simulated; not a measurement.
{"subject": "Segregation of Al in place of Si to the coincidence interface of Si-terminated CoSi2(111) with Ti(0001)", "series": ["Guests in place of Si at the coincidence interface of Si-terminated CoSi2(111) with Ti(0001), in which the guest changes", "Al in place of Si at the interfaces of CoSi2 (fluorite), in which the other material or the faces that meet changes"], "method": "Plane-wave PAW r²SCAN, at a cutoff of 510 eV, with no spin–orbit coupling, zero-point energy or entropy. The periodic cell has 153 sites and one guest for every 0.86 nm² of the interface, 9.9 Å from its images. Its size is fixed, and its second interface, whose atoms are held, is 15.2 Å away across the CoSi2. The learned potential PET-MAD proposed forms at the interface from 46 starts. r²SCAN relaxed 6 of those forms, mostly the likeliest to be lowest. The perfect crystal, in a cell of 96 sites, was searched likewise. Throughout, the perfect crystal included, the guest replaces one Si atom. It may prefer another sort of site, which isn't compared here. A guest beside a vacancy wasn't tried, and a large one may lie lower there. Nor was it tried on the sites of the Ti or inside that, where it may lie lower. Relaxations ran to 0.015 eV/Å, looser than the program's default, on 4 k-points with a Gaussian smearing of 0.25 eV. Each energy is a single point on 30 k-points, at a smearing of 0.15 eV, with a search for lower electronic states, extrapolated to no smearing. In those the program solves a few k-points and interpolates to the rest, which isn't its default, and the search's trials take a coarser mesh. The other cells' meshes are about as dense. The other methods are such single points on r²SCAN's lowest structures, scaled to their own volume of CoSi2: PBEsol (390 eV, lengths × 0.9993) and RPBE (390 eV, lengths × 1.0144). Neighbours are an element's atoms up to 1.25 times as far as its nearest. A Bader charge is left out where the program warned that the basins are ill-defined. A segregation energy is a form's energy less that of the guest's lowest form in the perfect crystal, so a negative one means that the interface binds it. Whether the guest would dissolve or precipitate isn't tested.", "known_errors": "In our tests on 6 cases at interfaces, twice the area moved the lowest segregation energy by 0.04 eV on average (8% of the mean size, and at most 0.11 eV), and the change in the work of separation by 0.07 eV on average (8% of the mean size, and at most 0.18 eV). Harder searches on other potentials found a form over 0.05 eV lower, in the bulk or at the interface, in none of 20 random cases, and on the faces in 4 of 20. None of those tests had a compound wire or SiO2. ", "lab_check": "Too few measurements could be compared to pass or fail our segregation energies at interfaces. Against the only one, a loosely measured enthalpy at Al's interface with Al₂O₃, r²SCAN bound the guest too weakly, by 57% of the measured size.", "clean_interface": {"method": "r²SCAN", "surface_cells_of_wire_and_partner": [7, 12], "angle_between_their_shortest_lattice_vectors_deg": 10.9, "wire_strain_percent": 0, "partner_principal_strains_percent": [-2.2, -2.2], "wire_thickness_A": 15.2, "partner_thickness_A": 9.3, "wire_atoms_in_a_full_layer": 21, "wire_atoms_added_at_the_interface": 0, "wires_outer_layers": [{"atoms": 21, "spacing_from_the_partners_first_layer_A": 2.54}], "pairs_across_the_interface": {"Co-Ti": {"shortest_A": 2.64, "within_3.43_A": {"pairs_per_nm2": 22.2, "mean_A": 2.83}}, "Si-Ti": {"shortest_A": 2.46, "within_3.25_A": {"pairs_per_nm2": 37.4, "mean_A": 2.69}}}, "a_layer_of_the_wire": "It has 3 planes, over which its values are means. The outermost plane is 1.81 Å from the partner's first layer.", "work_of_separation_J_m2": 4.07, "work_of_parting_one_layer_within_the_wire_J_m2": 3.36, "partner": "Every layer of it has distorted, by 0.51 to 0.93 Å.", "doubts": ["Some of these results are doubtful; see the notes after them."], "found_by": "learned potentials' searches over translations and the number of the wire's formula units, with the lowest forms relaxed in r²SCAN. The orientation and termination were chosen, and the interface was kept sharp.", "notes_on_the_results": {"doubts": ["It has an electronic state 0.18 eV a cell below the one in which it was relaxed."]}}, "doubts": ["Some of these results are doubtful; see the notes after them."], "in_the_perfect_crystal": [{"form": "in place of Si", "r²SCAN": {"site_without_the_guest": {"neighbours": "4 Co at a mean 2.30 Å and 6 Si at a mean 2.66 Å", "Voronoi_volume_A3": 13.5}, "guest_to_neighbours_A": {"Co": [2.37, 2.37, 2.37, 2.37], "Si": [2.65, 2.66, 2.66, 2.66, 2.66, 2.66]}, "guest_Voronoi_volume_A3": 13.9, "largest_move_of_the_host_A": 0.07, "guest_Bader_charge_e": 2.2}}], "at_the_interface": [{"form": "in place of Si, 2.4 Å from the plane (the roomiest site)", "such_places_per_nm2": 3.5, "r²SCAN": {"site_without_the_guest": {"neighbours": "4 Co at a mean 2.34 Å and 6 Si at a mean 2.60 Å", "Voronoi_volume_A3": 13.2}, "guest_to_neighbours_A": {"Co": [2.34, 2.4, 2.42, 2.48], "Si": [2.54, 2.57, 2.6, 2.61, 2.65, 2.68]}, "guest_Voronoi_volume_A3": 13.7, "largest_move_of_the_host_A": 0.6, "guest_Bader_charge_e": 2.23}}, {"form": "in place of Si, 2.4 Å from the plane", "such_places_per_nm2": 3.5, "r²SCAN": {"site_without_the_guest": {"neighbours": "4 Co at a mean 2.30 Å, 6 Si at a mean 2.67 Å and 1 Ti at a mean 2.76 Å", "Voronoi_volume_A3": 12.9}, "guest_to_neighbours_A": {"Co": [2.33, 2.37, 2.39, 2.4], "Si": [2.6, 2.62, 2.63, 2.66, 2.66, 2.75], "Ti": [2.87]}, "guest_Voronoi_volume_A3": 13.4, "largest_move_of_the_host_A": 0.6, "guest_Bader_charge_e": 2.21, "segregation_energy_eV": -0.25}}, {"form": "in place of Si, 2.4 Å from the plane", "such_places_per_nm2": 1.17, "r²SCAN": {"site_without_the_guest": {"neighbours": "4 Co at a mean 2.31 Å, 6 Si at a mean 2.66 Å and 1 Ti at a mean 2.87 Å", "Voronoi_volume_A3": 13.0}, "guest_to_neighbours_A": {"Co": [2.34, 2.39, 2.39, 2.39], "Si": [2.62, 2.62, 2.62, 2.69, 2.7, 2.7], "Ti": [2.88]}, "guest_Voronoi_volume_A3": 13.4, "largest_move_of_the_host_A": 0.07, "segregation_energy_eV": -0.13}}, {"form": "in place of Si, 0.8 Å from the plane (the tightest site)", "such_places_per_nm2": 1.17, "r²SCAN": {"site_without_the_guest": {"neighbours": "3 Co at a mean 2.28 Å, 4 Ti at a mean 2.64 Å and 3 Si at a mean 2.67 Å", "Voronoi_volume_A3": 12.6}, "guest_to_neighbours_A": {"Co": [2.34, 2.34, 2.34], "Si": [2.66, 2.66, 2.66], "Ti": [2.69, 2.69, 2.69, 2.7, 3.36, 3.36, 3.36]}, "guest_Voronoi_volume_A3": 13.2, "largest_move_of_the_host_A": 0.09, "segregation_energy_eV": 0.24}}, {"form": "in place of Si, 0.9 Å from the plane", "such_places_per_nm2": 3.5, "r²SCAN": {"site_without_the_guest": {"neighbours": "3 Co at a mean 2.27 Å, 4 Ti at a mean 2.67 Å and 3 Si at a mean 2.66 Å", "Voronoi_volume_A3": 12.9}, "guest_to_neighbours_A": {"Co": [2.29, 2.35, 2.38], "Si": [2.56, 2.69, 2.74], "Ti": [2.58, 2.68, 2.82, 2.88]}, "guest_Voronoi_volume_A3": 13.7, "largest_move_of_the_host_A": 0.58, "guest_Bader_charge_e": 1.19, "segregation_energy_eV": 0.39}}, {"form": "in place of Si, 0.9 Å from the plane", "such_places_per_nm2": 3.5, "r²SCAN": {"site_without_the_guest": {"neighbours": "3 Co at a mean 2.27 Å, 4 Ti at a mean 2.69 Å and 3 Si at a mean 2.64 Å", "Voronoi_volume_A3": 13.2}, "guest_to_neighbours_A": {"Co": [2.31, 2.33, 2.36], "Si": [2.59, 2.62, 2.67], "Ti": [2.7, 2.74, 2.75, 2.89]}, "guest_Voronoi_volume_A3": 13.9, "largest_move_of_the_host_A": 0.57, "guest_Bader_charge_e": 1.26, "segregation_energy_eV": 0.43}}], "cohesion": {"method": "The cell is parted between its two materials by 13 Å of vacuum, with a dipole correction, and relaxed. The change in the work of separation is the guest's energy on the faces less that in its lowest form at the interface (Rice and Wang's measure), so a positive one strengthens it and a negative one embrittles it. This is ideal brittle parting, with no plasticity, and it matters only as far as the guest gathers there. r²SCAN relaxed 3 of the potential's forms on the faces. The two materials stay joined at the cell's second interface.", "lab_check": "This sort missed its lab check, of the sign of a guest's effect on adhesion. With the guest in the lowest form that counted on either face, r²SCAN (in some cases r²SCAN+rVV10) had the right sign in 12 of 13 cases where it lowers a measured adhesion, and in 6 of 11 where it raises one (3 of 11 before we found values on oxides' faces unsound, and stopped counting them). With the guest kept on the wire's face those were 9 of 13 and 9 of 11. Most of the measurements are loose, and a bare face can be far more reactive than a real one.", "doubts": ["Some of these results are doubtful; see the notes after them."], "with_the_guest_on_the_face_of_the_wire": {"form": "in place of Si, 2.9 Å beneath the outermost plane of the face of CoSi2", "r²SCAN": {"site_without_the_guest": {"neighbours": "4 Co at a mean 2.31 Å and 6 Si at a mean 2.65 Å", "Voronoi_volume_A3": 13.5}, "guest_to_neighbours_A": {"Co": [2.38, 2.38, 2.38, 2.38], "Si": [2.63, 2.64, 2.64, 2.67, 2.67, 2.67]}, "guest_Voronoi_volume_A3": 13.9, "largest_move_of_the_host_A": 0.13, "guest_Bader_charge_e": 2.21, "change_in_work_function_eV": -0.01, "segregation_energy_eV": -0.05}}, "with_the_guest_on_the_face_of_the_other_material": "No form there counted, so there's no value, though that parting may be the easier one.", "notes_on_the_results": {"doubts": ["In r²SCAN, PBEsol and RPBE, on the faces, the cell without the guest is magnetic, and the guest can change its moments.", "The clean CoSi2 parts more easily within itself, so this isn't where the joint would break, and its own atoms may also gain by staying on the other face."]}}, "structure": {"about": "The lowest form at the interface, relaxed in r²SCAN, in Å, from the guest outwards. The interface is normal to z.", "cell": [[9.396, 3.255, 0.0], [-7.517, 6.51, 0.0], [0.0, 0.0, 24.549]], "atoms": "Al 0.00 0.00 0.00; Co -0.01 0.00 -2.34; Co -0.03 2.27 0.78; Co -1.98 -1.07 0.87; Co 1.99 -1.15 0.95; Si 0.01 -1.99 1.57; Si 1.80 1.10 1.47; Si -1.86 1.15 1.41; Si 1.86 -1.09 -1.47; Si -1.90 -1.07 -1.50; Si -0.03 2.18 -1.56; Si 1.85 -3.23 -0.02; Si -1.92 -3.20 -0.02; Si 3.74 0.00 -0.03; Si -0.03 -2.17 -3.06; Si 1.86 1.11 -3.07; Ti -1.48 -0.48 3.42; Si -1.91 1.09 -3.07; Ti 1.13 -0.50 3.57; Si 1.84 3.30 -0.03; Si -1.94 3.27 -0.03; Si -3.81 -0.03 -0.06; Ti 0.06 2.15 3.35; Co -0.05 -4.20 0.88; Co 3.71 2.15 0.84; Co 3.72 0.01 -2.29; Co 1.85 -3.25 -2.28; Co -1.91 -3.25 -2.29; Co 1.85 3.29 -2.28; Co -1.93 3.26 -2.29; Co -3.79 0.01 -2.30; Co -3.86 2.11 0.86; Si -0.04 -4.30 -1.48; Si 3.72 2.17 -1.51; Ti 3.66 -0.18 2.73; Si -0.01 4.38 1.44; Si -0.02 0.00 -4.62; Si -3.80 2.16 -1.49; Ti -1.77 -3.19 2.84; Si -3.81 -2.15 1.58; Ti -3.90 0.24 2.64; Ti 1.89 -3.31 2.86; Si 3.90 -2.33 1.55; Ti -2.77 2.40 3.56; Ti 3.10 2.30 3.46; Si 3.72 -2.16 -3.06; Si -0.04 4.35 -3.06; Si -3.79 -2.16 -3.06; Ti -0.40 0.64 5.71; Co -0.03 -2.18 -5.36; Co 5.63 -1.05 0.85; Co 1.85 1.10 -5.37; Co -1.90 1.09 -5.37; Si 5.61 -1.07 -1.50; Si 3.73 0.01 -4.59; Si 1.85 -3.25 -4.59; Ti 0.50 -2.62 5.30; Si 1.85 3.26 -4.59; Si -1.91 -3.26 -4.59; Si -1.91 3.26 -4.59; Si -3.78 0.00 -4.60; Si -5.88 1.05 1.46; Ti -3.98 -1.99 4.31; Ti 2.84 0.05 5.55; Ti -3.12 0.66 5.56; Ti 1.72 2.51 5.67; Ti -1.96 -1.61 5.97; Si 1.85 -1.08 -6.13; Si -1.91 -1.08 -6.12; Si -5.66 1.10 -3.06; Si -0.03 2.18 -6.16; Ti -1.02 3.27 5.65; Ti 3.26 -2.59 5.36; Co 3.72 -2.16 -5.35; Co -0.03 4.34 -5.37; Co -3.79 -2.17 -5.36; Ti 5.86 -1.76 3.44; Ti -1.52 -4.26 5.58; Si 3.74 2.18 -6.12; Si -0.03 -4.34 -6.13; Si -3.79 2.18 -6.13; Ti 0.98 -0.72 7.55; Ti -5.63 1.45 5.28; Co -5.66 1.09 -5.36; Si -0.02 -2.18 -7.65; Si 1.85 1.09 -7.67; Si -1.90 1.09 -7.67; Ti 5.35 -0.80 6.02; Ti -4.79 -1.41 6.58; Ti -0.02 2.23 8.02; Si 5.60 -1.08 -6.12; Ti -1.94 0.00 8.28; Ti -2.87 2.65 7.60; Ti -7.74 1.22 3.49; Ti -0.91 -2.63 8.13; Ti 1.82 -3.34 7.78; Co -1.88 -1.09 -8.42; Co 1.85 -1.09 -8.43; Co -0.02 2.17 -8.50; Si 3.72 -2.18 -7.65; Si -0.03 4.33 -7.67; Si -3.78 -2.17 -7.66; Ti 2.63 1.54 8.28; Ti 3.75 -1.20 8.07; Si -0.02 -0.01 -9.23; Co 3.73 2.19 -8.42; Co -0.02 -4.35 -8.43; Co -3.79 2.18 -8.43; Ti -4.88 0.51 8.13; Si -5.66 1.10 -7.65; Si 3.72 0.01 -9.19; Si -3.76 0.00 -9.19; Si -1.91 -3.28 -9.19; Si 1.85 -3.26 -9.23; Si 1.86 3.26 -9.23; Si -1.92 3.25 -9.23; Ti -3.76 -2.19 9.12; Co 5.60 -1.10 -8.42; Ti 0.15 0.63 10.28; Ti 0.95 -1.92 10.12; Ti 6.53 -1.67 8.34; Ti -1.44 2.78 10.28; Ti -7.56 1.11 7.62; Ti 1.22 3.08 10.28; Si -1.86 -1.14 -10.66; Ti 2.99 -0.23 10.47; Si 1.85 -1.08 -10.69; Si -0.02 2.16 -10.76; Ti -3.60 0.76 10.47; Ti 3.47 -3.14 10.12; Ti -1.33 -3.80 10.47; Ti -1.91 -1.18 11.08; Si 3.76 2.22 -10.66; Si -3.77 2.16 -10.69; Si -0.03 -4.35 -10.69; Co -0.01 -0.10 -11.61; Ti 3.81 2.20 11.08; Si 5.55 -1.10 -10.66; Co -3.68 -0.04 -11.51; Ti -6.37 1.79 10.12; Co 3.71 0.10 -11.51; Co -1.98 -3.33 -11.51; Co 1.85 -3.26 -11.60; Co 1.93 3.31 -11.61; Co -1.99 3.28 -11.61; Si -0.07 -2.33 -12.14; Si 1.79 1.13 -12.20; Si -1.83 1.11 -12.20; Ti 5.54 -1.04 11.08; Si 3.63 -2.06 -12.14; Si -3.78 -2.18 -12.11; Si -0.03 4.25 -12.20; Si -5.51 1.11 -12.14"}, "notes_on_the_results": {"doubts": ["In r²SCAN, at the interface, the cell without the guest is magnetic, which may be an artefact."]}, "run_times": ["relaxations with the learned potential PET-MAD, which propose the guest's sites, 3 runs (96 to 153 atoms): 41 to 322 s each on 16 vCPUs (AMD EPYC, Intel Xeon).", "r²SCAN relaxation, 13 runs (96 to 153 atoms): 70 to 3,189 s each on 8 vCPUs (AMD EPYC, Intel Xeon).", "r²SCAN single point, with a search for lower electronic states, in the DFT code, 2 runs (96 atoms): 477 to 539 s each on 8 vCPUs (AMD EPYC).", "PBEsol stresses of the perfect crystal, for its lattice, in the DFT code (3 atoms): 6 s on 16 vCPUs (AMD EPYC).", "PBEsol single point, with a search for lower electronic states, in the DFT code, 2 runs (96 atoms): 174 to 176 s each on 8 vCPUs (AMD EPYC).", "RPBE stresses of the perfect crystal, for its lattice, in the DFT code (3 atoms): 6 s on 16 vCPUs (AMD EPYC).", "RPBE single point, with a search for lower electronic states, in the DFT code, 2 runs (96 atoms): 163 to 285 s each on 8 vCPUs (AMD EPYC).", "r²SCAN single point, with a search for lower electronic states, in the DFT code (153 atoms): 7,226 s on 16 vCPUs (AMD EPYC).", "r²SCAN single point, with a search for lower electronic states, in the DFT code, 8 runs (153 atoms): 70 to 139 s each on one H100.", "PBEsol single point, with a search for lower electronic states, in the DFT code, 3 runs (153 atoms): 19 to 41 s each on one H100.", "PBEsol single point, with a search for lower electronic states, in the DFT code, 2 runs (153 atoms): 17 to 31 s each on one H200.", "RPBE single point, with a search for lower electronic states, in the DFT code, 3 runs (153 atoms): 31 to 49 s each on one H100.", "RPBE single point, with a search for lower electronic states, in the DFT code, 2 runs (153 atoms): 24 to 29 s each on one H200.", "r²SCAN relaxation (153 atoms): 25 s on one H200.", "r²SCAN relaxation, 4 runs (153 atoms): 30 to 41 s each on one H100.", "r²SCAN single point, with a search for lower electronic states, in the DFT code (153 atoms): 63 s on one H200."]}